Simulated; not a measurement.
{"series": "Capture at the (+2/+1) level of Ge_C in diamond, alone and with a neighbouring defect", "what_changes": "the neighbour", "about": "These values are gathered from the members' own records, and the series may have further members that aren't given here. A pair of members is compared in the methods that have both. The methods disagree on it if two put it in opposite orders, each by more than any stated margin, and it's otherwise too close to tell if one is within that margin. Signs are counted likewise. A percentage is null where the mean size is within the margin. Agreement between methods doesn't show that they're right.", "quantities": [{"quantity": "the level above the valence band, in eV", "methods_and_checks": ["DFT, in supercells of 120 to 224 sites, with the screened hybrid HSE06, r²SCAN with 1/ε∞ of exact exchange (DD-r²SCAN), the middle-range hybrid HISS and plain r²SCAN. Each has its own band edges and its own curves, along the line between the two charges' minima. A small v is a vacancy. HSE06's levels passed their lab check, missing 55 measured ones, mostly in Si, Ge and GaN, by 0.13 eV on average (10% of the gap), while HISS's and r²SCAN's failed it. HSE06's differences within a host missed by 0.14 eV, nearly their own mean size, its only three in oxides were about 0.4 eV too shallow, and no gate oxide or silicon nitride was checked."], "members": [{"member": "Ge_C–O_C", "note": "Its own record has further notes. It's outside the gap in r²SCAN.", "HSE06": 0.25, "DD-r²SCAN": 0.25, "HISS": 0.41, "r²SCAN": -0.21}, {"member": "Ge_C–S_C", "note": "Its own record has further notes.", "HSE06": 2.31, "DD-r²SCAN": 2.4, "HISS": 2.73, "r²SCAN": 1.74}, {"member": "Ge_C–Sn_C", "note": "Its own record has further notes. It's outside the gap in r²SCAN.", "HSE06": 0.41, "DD-r²SCAN": 0.49, "HISS": 0.61, "r²SCAN": -0.01}], "agreement": {"margin": 0.03, "all methods": {"on_each_member's_sign": {"agree": 1, "disagree": 1, "too_close_to_tell": 1}, "on_each_pair's_order": {"agree": 3, "disagree": 0}}, "DD-r²SCAN against HSE06": {"on_each_member's_sign": {"agree": 3, "disagree": 0}, "on_each_pair's_order": {"agree": 3, "disagree": 0}, "mean_difference": 0.0567, "mean_absolute_difference_as_percent_of_the_mean_size": 5.7, "mean_absolute_difference_in_changes_between_members_as_percent_of_their_mean_size": 4.4}, "HISS against HSE06": {"on_each_member's_sign": {"agree": 3, "disagree": 0}, "on_each_pair's_order": {"agree": 3, "disagree": 0}, "mean_difference": 0.26, "mean_absolute_difference_as_percent_of_the_mean_size": 26.3, "mean_absolute_difference_in_changes_between_members_as_percent_of_their_mean_size": 12.6}, "r²SCAN against HSE06": {"on_each_member's_sign": {"agree": 1, "disagree": 1, "too_close_to_tell": 1}, "on_each_pair's_order": {"agree": 3, "disagree": 0}, "mean_difference": -0.483, "mean_absolute_difference_as_percent_of_the_mean_size": 48.8, "mean_absolute_difference_in_changes_between_members_as_percent_of_their_mean_size": 7.3}}}, {"quantity": "the mean of the two charges' relaxation energies, in eV", "methods_and_checks": ["DFT, in supercells of 120 to 224 sites, with the screened hybrid HSE06, r²SCAN with 1/ε∞ of exact exchange (DD-r²SCAN), the middle-range hybrid HISS and plain r²SCAN. Each has its own band edges and its own curves, along the line between the two charges' minima. A small v is a vacancy. These missed their lab check: 20 in HSE06, mostly in GaN, were too large by 0.17 eV on average (53% of their mean), as an offset and not a factor, though changes within a host were good to 28%."], "members": [{"member": "Ge_C–O_C", "note": "Its own record has further notes.", "HSE06": 0.8, "DD-r²SCAN": 0.82, "HISS": 1.05, "r²SCAN": 0.63}, {"member": "Ge_C–S_C", "note": "Its own record has further notes.", "HSE06": 0.71, "DD-r²SCAN": 0.72, "HISS": 0.74, "r²SCAN": 0.68}, {"member": "Ge_C–Sn_C", "note": "Its own record has further notes.", "HSE06": 0.42, "DD-r²SCAN": 0.43, "HISS": 0.49, "r²SCAN": 0.35}], "agreement": {"margin": 0.03, "all methods": {"on_each_member's_sign": {"agree": 3, "disagree": 0}, "on_each_pair's_order": {"agree": 2, "disagree": 1}}, "DD-r²SCAN against HSE06": {"on_each_member's_sign": {"agree": 3, "disagree": 0}, "on_each_pair's_order": {"agree": 3, "disagree": 0}, "mean_difference": 0.0133, "mean_absolute_difference_as_percent_of_the_mean_size": 2.1, "mean_absolute_difference_in_changes_between_members_as_percent_of_their_mean_size": 2.6}, "HISS against HSE06": {"on_each_member's_sign": {"agree": 3, "disagree": 0}, "on_each_pair's_order": {"agree": 3, "disagree": 0}, "mean_difference": 0.117, "mean_absolute_difference_as_percent_of_the_mean_size": 18.1, "mean_absolute_difference_in_changes_between_members_as_percent_of_their_mean_size": 57.9}, "r²SCAN against HSE06": {"on_each_member's_sign": {"agree": 3, "disagree": 0}, "on_each_pair's_order": {"agree": 2, "disagree": 1}, "mean_difference": -0.09, "mean_absolute_difference_as_percent_of_the_mean_size": 14.0, "mean_absolute_difference_in_changes_between_members_as_percent_of_their_mean_size": 36.8}}}, {"quantity": "the classical barrier to capturing a hole, in eV, where the level is in the gap and the curves give one under 2.5", "methods_and_checks": ["DFT, in supercells of 120 to 224 sites, with the screened hybrid HSE06, r²SCAN with 1/ε∞ of exact exchange (DD-r²SCAN), the middle-range hybrid HISS and plain r²SCAN. Each has its own band edges and its own curves, along the line between the two charges' minima. A small v is a vacancy. These missed their lab check: half of 16 in HSE06 were 0.12 to 2.3 eV where the measured activation energy is under 0.09, so a high one doesn't show that the real capture is slow."], "members": [{"member": "Ge_C–O_C", "note": "Its own record has further notes.", "HSE06": 0.06, "DD-r²SCAN": 0.06, "HISS": 0.02}, {"member": "Ge_C–S_C", "note": "Its own record has further notes. HSE06's is over 2.5."}, {"member": "Ge_C–Sn_C", "note": "Its own record has further notes.", "HSE06": 0.0, "DD-r²SCAN": 0.01, "HISS": 0.03}]}]}